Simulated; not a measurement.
{"formula": "Li3BiO3", "space_group": "P-1", "property": "relaxed structure and formation energy", "method": {"name": "r²SCAN", "program": "dft", "known_error": "On oxides and halides in our tests, it missed measured formation enthalpies by 0.07 eV per atom and volumes by 1% on average. Its competing phases and elements may have used any of our builds. Put on one zero, their energies agreed within 0.13 meV per atom in nine of ten, but about one magnetic run in fifty ended in another state."}, "notes": ["The values with spin–orbit coupling rest on a further run, with no atom moved. All the others leave it out. In our tests on four compounds of Pb, formation energies lay 0.12 eV per atom below measured enthalpies on average without the coupling, and 0.03 below with it.", "The hull is built from a list of measured and predicted phases of these elements, in the same method. Most of those were relaxed by a learned potential and then loosely by DFT, which in a few left the potential's cell as it was.", "Without spin–orbit coupling, which lowers free atoms of Tl, Pb, Bi and Po, the cohesive energy is too high.", "A label such as Li1 counts that element's sites, in the structure's order.", "The formation energy is relative to bcc Li, rhombohedral Bi and O₂ molecules."], "structure": {"cell": {"a": 8.982, "b": 9.23, "c": 9.681, "alpha": 65.66, "beta": 72.61, "gamma": 88.91}, "sites": [["Li", "2i", 0.0024, 0.3725, 0.1106], ["Li", "2i", 0.0236, 0.7805, 0.445], ["Li", "2i", 0.0237, 0.2232, 0.9468], ["Li", "2i", 0.0786, 0.9234, 0.6256], ["Li", "2i", 0.1511, 0.6081, 0.6553], ["Li", "2i", 0.1783, 0.9693, 0.1585], ["Li", "2i", 0.1571, 0.0623, 0.7887], ["Li", "2i", 0.186, 0.3527, 0.5942], ["Li", "2i", 0.3424, 0.8816, 0.3595], ["Li", "2i", 0.3994, 0.5868, 0.4972], ["Li", "2i", 0.4205, 0.0132, 0.9134], ["Li", "2i", 0.421, 0.1717, 0.566], ["Bi", "2i", 0.2194, 0.6443, 0.2276], ["Bi", "2i", 0.2491, 0.2101, 0.3063], ["Bi", "2i", 0.3393, 0.759, 0.7974], ["Bi", "2i", 0.343, 0.3429, 0.8598], ["O", "2i", 0.0341, 0.2955, 0.3177], ["O", "2i", 0.0273, 0.7744, 0.2357], ["O", "2i", 0.1182, 0.836, 0.8398], ["O", "2i", 0.1298, 0.448, 0.8828], ["O", "2i", 0.1486, 0.9852, 0.3625], ["O", "2i", 0.1972, 0.5826, 0.4618], ["O", "2i", 0.2117, 0.1636, 0.542], ["O", "2i", 0.2195, 0.1207, 0.9466], ["O", "2i", 0.3595, 0.7464, 0.5828], ["O", "2i", 0.3758, 0.852, 0.142], ["O", "2i", 0.3864, 0.3639, 0.632], ["O", "2i", 0.4606, 0.9798, 0.7237]], "relaxed_in": "r²SCAN", "before_relaxation": {"source": "a measured one from the Crystallography Open Database", "space_group": "P-1", "cell": {"a": 9.024, "b": 9.235, "c": 9.73, "alpha": 65.93, "beta": 72.5, "gamma": 89.29}, "sites": [["Li", "2i", 0.0025, 0.3775, 0.1057], ["Li", "2i", 0.0147, 0.7753, 0.4534], ["Li", "2i", 0.0174, 0.2192, 0.9515], ["Li", "2i", 0.0858, 0.9255, 0.6281], ["Li", "2i", 0.1527, 0.612, 0.6537], ["Li", "2i", 0.1751, 0.9734, 0.1522], ["Li", "2i", 0.1899, 0.0469, 0.7877], ["Li", "2i", 0.1921, 0.3554, 0.5873], ["Li", "2i", 0.3491, 0.8827, 0.352], ["Li", "2i", 0.4077, 0.5888, 0.4907], ["Li", "2i", 0.4232, 0.0158, 0.9167], ["Li", "2i", 0.426, 0.1592, 0.5503], ["Bi", "2i", 0.2234, 0.6443, 0.2288], ["Bi", "2i", 0.2457, 0.2125, 0.3048], ["Bi", "2i", 0.3394, 0.756, 0.8017], ["Bi", "2i", 0.3411, 0.3441, 0.8612], ["O", "2i", 0.031, 0.2936, 0.3188], ["O", "2i", 0.0328, 0.7706, 0.2364], ["O", "2i", 0.1235, 0.8328, 0.8413], ["O", "2i", 0.1318, 0.4513, 0.8796], ["O", "2i", 0.1515, 0.9846, 0.3602], ["O", "2i", 0.2013, 0.5862, 0.4602], ["O", "2i", 0.2135, 0.1625, 0.5376], ["O", "2i", 0.219, 0.124, 0.9482], ["O", "2i", 0.3618, 0.7497, 0.5849], ["O", "2i", 0.3762, 0.8532, 0.1399], ["O", "2i", 0.3873, 0.3669, 0.6309], ["O", "2i", 0.4519, 0.9812, 0.7249]]}}, "values": {"formation_energy_eV_per_atom": -1.79, "energy_above_hull_meV_per_atom": 0, "cohesive_energy_eV_per_atom": 4.01, "band_gap_eV": 2.8, "gap_is_direct": false, "least_direct_gap_eV": 2.89, "density_g_per_cm3": 5.33, "volume_Å3_per_atom": 12.37, "magnetic_order": "none", "formation_energy_with_spin_orbit_eV_per_atom": -1.741, "band_gap_with_spin_orbit_eV": 2.77, "least_direct_gap_with_spin_orbit_eV": 2.85, "dimensions_of_bonding": 3, "is_polar": false, "nearest_neighbours_Å": {"Li–O": 1.87, "Bi–O": 2.04}, "neighbours": {"Li1, Li3, Li6, Li8, Li11 and Li12": "4 O at 1.87 to 2.11 Å [LiO₄, with angles of 86 to 139°]", "Li2": "5 O at 1.94 to 2.37 Å [LiO₅ square pyramid]", "Li4": "5 O at 2.03 to 2.25 Å", "Li5": "4 O at 1.87 to 2.05 Å [LiO₄, with angles of 94 to 131°]", "Li7": "4 O at 1.95 to 2.22 Å [LiO₄, with angles of 81 to 135°; 1 more O at 2.77 Å]", "Li9": "5 O (4 at 1.95 to 2.17 and 1 at 2.72 Å) and 4 Li at 2.42 to 2.66 Å", "Li10": "4 O (1 at 1.90, 1 at 1.91 and 2 at 1.95 Å) [LiO₄, with angles of 96 to 136°]", "Bi1, Bi2, Bi3 and Bi4": "3 O at 2.04 to 2.12 Å [BiO₃ trigonal pyramid]", "O1, O3, O8 and O11": "4 Li at 1.87 to 2.11 Å and 1 Bi at 2.05 to 2.08 Å", "O2 and O5": "5 Li at 1.94 to 2.25 Å and 1 Bi at 2.06 to 2.08 Å", "O4 and O9": "4 Li at 1.95 to 2.06 Å and 1 Bi at 2.08 to 2.12 Å", "O6": "5 Li (3 at 1.91 to 1.96, 1 at 2.37 and 1 at 2.72 Å) and 1 Bi at 2.04 Å", "O7": "5 Li at 1.97 to 2.25 Å and 1 Bi at 2.06 Å", "O10": "4 Li at 2.01 to 2.17 Å and 1 Bi at 2.11 Å", "O12": "3 Li (2 at 1.91 and 1 at 1.95 Å) and 1 Bi at 2.07 Å"}, "shortest_distances_of_other_pairs_Å": {"Li–Li": 2.35, "Li–Bi": 2.83, "Bi–Bi": 3.51}, "lowest_mixture_of_other_formulas": [{"formula": "LiBiO2", "space_group": "C2/c", "share_of_atoms": 0.571, "formation_energy_eV_per_atom": -1.602, "structure_is_from": "the Materials Project"}, {"formula": "Li2O", "space_group": "Fm-3m", "share_of_atoms": 0.429, "formation_energy_eV_per_atom": -1.982, "structure_is_from": "the Materials Project"}], "energy_above_that_mixture_meV_per_atom": -25}, "measured": ["Measured at an unlisted temperature: a = 9.024 Å, b = 9.235 Å, c = 9.730 Å, α = 65.93°, β = 72.50° and γ = 89.29° (Hoppe and Hübenthal, Zeitschrift für anorganische und allgemeine Chemie 576, 169, 1989; COD 1535597). The relaxed volume is 1.1% smaller. In the measured cell, the relaxed fractional coordinates put the farthest atom 0.33 Å from its measured place. One Li atom's nearest Li in the measured crystal lies at 2.36 Å, and in the relaxed one those two lie 2.45 Å apart. Either the calculation or the measurement may be at fault, since published coordinates are often much less sure than the cell.", "Measured: volume 12.51 Å³/atom (diffraction)."], "notes_on_the_results": {"notes": ["DFT reaches this structure both by itself and after a learned potential has taken the relaxation's first steps. No distortion of lower symmetry was looked for, except any that an order of spins or orbitals brings, so the crystal may be unstable against one.", "Through its 4 to 5 O, each Li shares edges with 2 to 7 Li and 0 to 2 Bi, and corners with 3 to 9 Li (Li–O–Li 78 to 174°) and 1 to 4 Bi. Through their 3 O, Bi1 and Bi2 each share edges with 3 Li, and corners with 8 Li. Through its 3 O, Bi3 shares corners with 11 Li. Through its 3 O, Bi4 shares an edge with 1 Li, and corners with 10 Li.", "Learned potentials relaxed some other structures of this formula and put them higher, and DFT didn't calculate them. The nearest are in space groups I-43m and I4_1, and are estimated to lie about 75 and 110 meV per atom higher.", "The relaxed crystal is itself among the listed phases, one from the Materials Project, and the Materials Project or the COD lists a sample in its space group.", "No moments survive from a start with parallel spins.", "The band gap is indirect, from the zone-boundary point k = (0.5, 0, 0) to the zone-boundary point k = (0, 0, 0.5). The least direct gap lies at a point near k = (−0.54, 0.41, 0.01). Here k is in the reciprocal axes of the conventional cell.", "Without spin–orbit coupling, a wide gap in r²SCAN of an oxide of Bi is typically within about 10% of the measured edge of absorption."]}, "run_times": {"relaxation_and_ground_state": ["The learned potential PET-MAD, first guess at the structure, which DFT may not use (56 atoms): 16 s on 4 vCPUs (Intel Xeon).", "r²SCAN single point, 4 runs (56 atoms): from 9 s (12 k-points) to 33 s (64 k-points) on 16 vCPUs (AMD EPYC), summing to 74 s.", "r²SCAN relaxation, 2 runs (56 atoms): 19 s (12 k-points, 7 steps) and 30 s (18 k-points, 9 steps) on 16 vCPUs (AMD EPYC).", "r²SCAN single point with band energies, 4 runs (56 atoms, 18 k-points): from 17 s (bands at 15 k-points) to 47 s (bands at 68 k-points) on 16 vCPUs (AMD EPYC), summing to 2.2 min.", "r²SCAN+SOC single point with band energies (56 atoms, 12 k-points, bands at 14 k-points): 44 s on 16 vCPUs (AMD EPYC).", "Together these used 81 vCPU-minutes."]}}